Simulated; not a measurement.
{"formula": "Na2UF6", "space_group": "P321", "property": "lattice thermal conductivity", "of": {"temperature_K": 300}, "method": {"name": "harmonic phonons by finite displacements in r²SCAN+U", "program": "Our DFT code for the forces and phonopy 4.13 for the interpolation, with our own scripts for the force constants and sums", "known_error": "In our tests of r²SCAN, 11 of 136 crystals with a measured structure had an imaginary mode, and in 7 crystals whose lowest mode was at 20i to 73i cm⁻¹, VASP's lay within 9 cm⁻¹ of it."}, "notes": ["Its magnetic state has less symmetry than its space group, as has any distortion that comes with it, which can split modes, and where it makes two kinds of one named point, the softer is listed.", "The vibrations are calculated without spin–orbit coupling, which can shift them with such heavy atoms.", "The remaining notes are on the crystal's structure and ground state.", "A real form can lie above another if it is made at high pressure or temperature. DFT can also misrank two forms, as r²SCAN puts rutile above anatase, and hcp Co above bcc.", "The ground state's moments on uranium are the spins alone, without the orbital moments that spin–orbit coupling brings. The real moments on uranium, and their order, may be quite different, or they may vanish.", "In our tests on UO₂, CeO₂ and CeF₃, the gap in r²SCAN+U was about 1 to 3 eV too narrow (against the measured gaps in Chen and Kaltsoyannis, J. Phys. Chem. C 126, 11426, 2022; Lukens et al., Chemical Science, 2023; and Itoh et al., Journal of Luminescence, 2009).", "With spin–orbit coupling a gap in r²SCAN+U is usually too narrow, so it needn't be nearer the real one than the gap without.", "r²SCAN+U can choose the wrong magnetic order, or give one to a crystal that really has none."], "caution": "Some of these results are doubtful; see the notes after them.", "values": {"conductivity_W_per_m_K": null}, "structure": {"cell": {"a": 5.935, "c": 3.744}, "sites": [["Na", "2d", "1/3", "2/3", 0.4282], ["U", "1a", 0, 0, 0], ["F", "3e", 0.6241, 0, 0], ["F", "3f", 0.2526, 0, 0.5]], "relaxed_in": "r²SCAN+U (U = 1 eV on uranium)", "starting_structure": "a calculated one from the Materials Project"}, "ground_state": {"method": "r²SCAN+U", "program": "our DFT code", "energy_above_hull_meV_per_atom": 18, "magnetic_order": "antiferromagnetic"}, "notes_on_the_results": {"notes": ["No conductivity was calculated, since the Boltzmann equation needs every phonon to be real.", "There are imaginary modes at 5 of the 6 wavevectors that were calculated. The lowest calculated mode is 74i cm⁻¹ at A. It has 56% of its kinetic energy on F and 43% on U, and moves the atoms mostly perpendicular to c. F moves furthest. So the crystal would distort at 0 K, unless zero-point motion prevents it. Heat can make such a structure stable, which harmonic phonons can't show.", "Its d or f orbitals are ordered, and how its modes split depends on which of their states the search found.", "The remaining notes are on the crystal's structure and ground state.", "The crystal lies 18 meV per atom above another structure of this formula, a measured one (COD 1001038) in space group P3.", "An order of the f orbitals strains the crystal by up to 0.7% and shifts atoms by up to 0.02 Å, which is averaged out in the structure that is given."]}, "run_times": {"this_property": ["Our DFT code, r²SCAN+U single point, 128 runs (spin-polarised): from 37 s (18 atoms, 96 k-points) to 7.5 min (36 atoms, 48 k-points) on 16 vCPUs, summing to 8.2 h.", "Our DFT code, PBEsol+U single point, 4 runs (18 atoms, spin-polarised): from 10 s (24 k-points, light settings) to 46 s (48 k-points) on 4 vCPUs (AMD EPYC), summing to 82 s.", "Our DFT code, PBEsol+U search for the lowest filling of the orbitals, 2 runs (18 atoms, 16 k-points, spin-polarised, light settings): 8 to 52 s each on 4 vCPUs (AMD EPYC).", "Our DFT code, PBEsol+U relaxation, 2 runs (18 atoms, spin-polarised): 32 s (48 k-points, 8 steps) and 43 s (160 k-points, 2 steps) on 16 vCPUs (AMD EPYC).", "Our DFT code, PBEsol+U single point with band energies, 2 runs (18 atoms, 160 k-points, spin-polarised): 24 s (bands at 24 k-points) and 36 s (bands at 91 k-points) on 16 vCPUs (AMD EPYC).", "Our DFT code, PBEsol+U DFPT permittivity and Born charges with their ground state (18 atoms, 36 k-points, spin-polarised): 2.5 min on 16 vCPUs (AMD EPYC).", "phonopy, phonon spectrum and thermal properties from given force constants (9 atoms): 3 s on 4 vCPUs (AMD EPYC).", "phonopy, phonon density of states from given force constants (9 atoms): 3 s on 4 vCPUs (AMD EPYC).", "Together these used 133 vCPU-hours."]}}